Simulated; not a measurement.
{"formula": "Cu2Ga2Se3S", "space_group": "C2", "property": "surface energy and band edges", "of": {"face": "(1 1 -1)", "terminations": ["GaSe2, with Cu at 0.13 Å beneath it as cut", "CuGaSeS, with Cu at 1.84 Å beneath it as cut"]}, "method": {"name": "r²SCAN on a slab, with HSE06 for the band edges that are marked so", "program": "dft", "known_error": "In our tests on ten faces, ionisation energies were on average 0.4 eV off in HSE06 and 0.8 in r²SCAN, and up to 1.1 and 1.7 too low (MgO), and seven faces' affinities 0.3 and 0.4 eV off on average, and up to 0.9 and 1.2; the surface energy is untested."}, "notes": ["The cut breaks 4.7 Cu–Se (2.42 to 2.43 Å), 2.3 Ga–S (2.32 Å) and 2.3 Ga–Se (2.42 Å) bonds per nm², for the two new faces together.", "The slab's two sides differ, so its energy and stress are their means, and any pair of numbers is in the order of the terminations.", "The slab is bare and stoichiometric. A learned potential (PET-OMat) chose its cut and starting positions, from which r²SCAN relaxed it, with its middle held. A reconstruction may have been missed.", "The remaining notes are on the crystal's structure and ground state.", "r²SCAN puts Cu's and Ag's filled d levels too high, so such a compound's gap is typically 0.6 to 1.1 eV too narrow, and can close."], "values": {"mean_surface_energy_J_per_m2": 0.44, "ionisation_energy_eV": [5.11, 5.12], "electron_affinity_eV": [4.38, 4.39], "ionisation_energy_hse06_eV": [5.72, 5.7], "electron_affinity_hse06_eV": [4.18, 4.16], "mean_tensile_surface_stress_averaged_over_directions_N_per_m": 0.5, "outer_atoms_move_out_from_slab_middle_A": [{"Ga": -0.59, "Se": {"least": 0.02, "greatest": 0.38}}, {"Cu": -0.5, "Ga": -0.53, "S": 0.28, "Se": 0.02}]}, "structure": {"cell": {"a": 12.236, "b": 5.542, "c": 5.526, "beta": 116.53}, "sites": [["Cu", "4c", 0.1177, 0, 0.8518], ["Ga", "4c", 0.1232, 0.4804, 0.3787], ["Se", "2a", 0, 0.7396, 0], ["Se", "4c", 0.2502, 0.735, 0.7568], ["S", "2b", 0, 0.2409, 0.5]], "relaxed_in": "r²SCAN", "starting_structure": "a calculated one from the Open Quantum Materials Database", "slab": {"atoms": 40, "thickness_A": 19.6, "surface_cell": {"a": 6.72, "b": 6.74, "gamma": 108.9}}}, "ground_state": {"method": "r²SCAN", "program": "dft", "energy_above_hull_meV_per_atom": 4, "magnetic_order": "none"}, "notes_on_the_results": {"notes": ["Another cut of this face gives 0.45 J/m², as the mean of its two sides."]}, "run_times": {"this_property": ["The learned potential PET-OMat, first guess at the structure, which DFT may not use (8 atoms): 9 s on 4 vCPUs (AMD EPYC).", "The learned potential PET-OMat, screening and relaxations of candidate slabs, 3 runs (at most 128 atoms): from 40 s (1 face) to 2.8 min (15 faces) on 16 vCPUs (Intel Xeon), summing to 4.1 min.", "r²SCAN single point, 15 runs (cell with vacuum): from 29 s (24 atoms, 25 k-points) to 86 s (40 atoms, 25 k-points) on 16 vCPUs (AMD EPYC), summing to 14 min.", "r²SCAN single point, 8 runs: from 35 s (8 atoms, 210 k-points) to 43 s (24 atoms, 9 k-points, cell with vacuum) on 4 vCPUs (AMD EPYC), summing to 5.2 min.", "r²SCAN relaxation in a fixed cell, 10 runs (16 k-points, cell with vacuum): from 27 s (24 atoms, 4 steps) to 66 s (40 atoms, 6 steps) on 16 vCPUs (AMD EPYC), summing to 7.8 min.", "r²SCAN single point with band energies, 5 runs (40 atoms, cell with vacuum): from 85 s (25 k-points, bands at 20 k-points) to 1.8 min (30 k-points, bands at 29 k-points) on 16 vCPUs (AMD EPYC), summing to 8.4 min.", "r²SCAN single point with band energies, 2 runs (8 atoms, bands at 1 k-point): 16 s (135 k-points) and 17 s (5×5×5 k-mesh) on 4 vCPUs (AMD EPYC).", "HSE06 single point (8 atoms, 5×5×5 k-mesh): 66 s on 16 vCPUs (Intel Xeon).", "HSE06 single point, 5 runs (24 atoms, 9 k-points, cell with vacuum): 9.2 to 11 min each on 16 vCPUs (AMD EPYC), summing to 50 min.", "Together these used 23 vCPU-hours.", "These runs were for 5 cuts of its faces together."]}}